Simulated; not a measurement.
{"fragment": "CH2CHCH2", "formula": "C3H5", "face": "Mo(321)", "about": "Part of a network of reactions for the thermal atomic layer deposition of Mo on itself. The slab was cut from the crystal at rev-vdW-DF2's lattice (a = 3.149 Å), and is 8.2 Å thick, with its lowest 45% of atoms held. It has narrow (110) terraces, between close-packed steps. In rev-vdW-DF2's tests of this slab with Cl, CO and an adatom, a finer k-mesh than the energies' moved an energy of adsorption by up to 0.02 eV (0.9%), a wider cell (where the site was the same) by 0.010 eV (0.5%), and more held layers by 0.007 eV (0.4%), where the percentages are of those energies' mean size.", "method": "Plane-wave PAW DFT. rev-vdW-DF2 made the structures and vibrations, from starts that learned potentials proposed, and r²SCAN+rVV10, optB88-vdW and RPBE are single points on those structures. optB88-vdW is close kin to rev-vdW-DF2, so their agreement shows little, and RPBE has no dispersion, so it binds large fragments too weakly. A star marks what is adsorbed. Each fragment is alone in its cell on a clean face, where a film that grows is crowded and rough. Energies are electronic, with no zero-point energy unless they say so. The slab is Mo66, with its lowest 30 atoms held, in a cell of 1.11 nm² by 25 Å, with a dipole correction. Its k-mesh is 2×2 shifted for structures and 3×3 for energies, which are extrapolated from a Gaussian smearing of 0.2 eV. Each energy had a search for lower electronic states. rev-vdW-DF2's also tested for a magnet, and the other methods have spin only where it found one. Free molecules and solids were relaxed in rev-vdW-DF2 too, in cells and meshes of their own, and each method has one cutoff for them and the slab. Atoms count as bonded within 1.22 times the sum of their covalent radii plus 0.1 Å, and hollows of different stacking aren't told apart. Wavenumbers are with the slab held still, so by the reduced mass the stretch of a bond to one of its atoms is too low, by up to about half where that atom is much the lighter.", "search": "The learned potential PET-MAD relaxed 112 starts, which were made by docking it at random sites. It then tried 64 changes to the lowest. Another learned potential relaxed 144 more starts. DFT relaxed 5 of the proposed structures.", "known_errors": ["Against 9 binding energies of H, O and small molecules on Ru, Rh and Ir, derived from measurements, the mean absolute error was 0.33 eV (29% of the mean size) in rev-vdW-DF2, 0.49 (43%) in r²SCAN+rVV10, 0.33 (29%) in optB88-vdW and 0.29 (25%) in RPBE. In rev-vdW-DF2, all of them were too strong. RPBE's error is mostly that of NH₃ and two alkanes, which it binds too weakly or not at all. In rev-vdW-DF2, 7 differences between them of over 0.2 eV (0.61 on average) were 25% off, and 100% had the right sign. So rev-vdW-DF2 missed our pass mark (0.2 eV and 25%, with differences under 50% off and 85% right in sign). Trends between faces are barely tested. No measured case had a halogen, a precursor or a large ligand, or was on Mo or a compound.", "A random 75 early fragments were searched again, about three times as hard and from another seed. In rev-vdW-DF2 that found a state over 0.1 eV lower (3% of a mean formation energy) in 6 of them, by at most 0.8 eV. The larger ones among them had had about 50 to 65 starts on PET-MAD, where later ones have 112."], "formation_energy_eV": {"reaction": "3 CH4(g) → CH2CHCH2* + 3.5 H2(g)", "rev-vdW-DF2": 1.03, "r²SCAN+rVV10": 1.12, "optB88-vdW": 1.06, "RPBE": 2.05, "range": "1.02 eV, 78% of their mean size (0.09 eV without RPBE)", "signs": "agree"}, "in_rev-vdW-DF2": {"bonded": "C to 2 Mo (×2); C to 1 Mo", "bonds_to_the_slab_Å": {"C1–Mo(s)": [2.33, 2.5], "C4–Mo(s)": [2.2], "C6–Mo(s)": [2.31, 2.48]}, "own_bonds_Å": {"C1–H2": 1.1, "C1–H3": 1.11, "C1–C4": 1.45, "C4–H5": 1.09, "C4–C6": 1.45, "C6–H7": 1.1, "C6–H8": 1.11}, "bader_charge_e": -0.67, "bader_charges_e": {"C1": -0.33, "H2": 0.03, "H3": 0.01, "C4": -0.15, "H5": 0.05, "C6": -0.34, "H7": 0.03, "H8": 0.01}, "work_function_eV": {"clean": 4.45, "with_it": 4.16}, "d_band_centre_of_the_bonded_atoms_when_clean_eV": -0.15, "largest_move_of_a_slab_atom_Å": 0.14, "wavenumbers_cm-1": "77 117 150 302 364 390 463 643 662 751 853 912 938 946 1165 1171 1323 1380 1398 2861 2887 3005 3009 3054", "poses_and_their_eV_above_it_on_the_structures_mesh": [["C to 2 Mo (×2); C to 1 Mo", 0.0], ["C to 3 Mo; H to 1 Mo (×2); C to 1 Mo; C to 2 Mo", 0.09], ["C to 1 Mo; C to 3 Mo (×2); H to 1 Mo (×3)", 0.3]], "structure_Å": "C1 0.00 0.00 2.05; H2 -0.72 -0.62 2.60; H3 -0.15 1.09 2.19; C4 1.39 -0.40 2.07; H5 2.16 0.37 1.98; C6 1.78 -1.80 2.04; H7 1.16 -2.51 2.61; H8 2.87 -1.96 2.20; Mo(s) -1.32 0.71 0.05; Mo(s) 0.68 -1.14 0.12; Mo(s) 2.61 -3.03 0.06"}, "run_times": ["a search for a fragment's poses with the learned potential PET-MAD (74 atoms): 307 s on 16 vCPUs (AMD EPYC).", "relaxations with a learned potential, and not DFT (74 atoms): 15 s on one shared H100.", "rev-vdW-DF2 relaxation of a slab, 6 runs (66 to 74 atoms): 29 to 299 s each on 16 vCPUs (AMD EPYC, Intel Xeon).", "rev-vdW-DF2 single point on a slab, with a search for lower electronic states, 4 runs (66 to 74 atoms): 16 to 494 s each on 16 vCPUs (AMD EPYC, Intel Xeon).", "r²SCAN+rVV10 single point on a slab, with a search for lower electronic states, 2 runs (66 to 74 atoms): 117 to 182 s each on 16 vCPUs (AMD EPYC).", "optB88-vdW single point on a slab, with a search for lower electronic states, 2 runs (66 to 74 atoms): 36 to 58 s each on 16 vCPUs (AMD EPYC).", "RPBE single point on a slab, with a search for lower electronic states, 2 runs (66 to 74 atoms): 34 to 50 s each on 16 vCPUs (AMD EPYC, Intel Xeon).", "rev-vdW-DF2 force constants of an adsorbate by finite differences in the DFT code, 2 runs (74 atoms): 394 to 1,115 s each on 16 vCPUs (AMD EPYC, Intel Xeon)."]}